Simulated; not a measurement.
{"formula": "TaPd5", "space_group": "Cmmm", "property": "electric field gradients and quadrupole couplings", "method": {"name": "r²SCAN", "program": "our DFT code", "known_error": "In our tests on 74 crystals, 83 quadrupole couplings of various elements lay typically 10% from the measured ones, and within 25% four times in five, though small ones can be far off."}, "notes": ["The gradients are for atoms at rest. Vzz is the tensor's principal value of largest size. A coupling is the size of eQVzz/h, for the isotope's tabulated quadrupole moment Q (Stone, IAEA, INDC(NDS)-0833, 2021). A site's number counts its element's sites in the structure's order.", "Spin–orbit coupling is left out, which can move the gradients at and beside Ta. In our tests it moved some heavy elements' by next to nothing, and Bi's in Bi₂Se₃ by over half."], "caution": "Some of these results are doubtful; see the notes after them.", "values": {"sites": {"Ta": {"Vzz_1e21_V_per_m2": -3.92, "asymmetry": 0.05, "isotope": "181Ta", "quadrupole_coupling_size_MHz": 301, "highest_NQR_line_MHz": 64.5}, "Pd1": {"Vzz_1e21_V_per_m2": -9.57, "asymmetry": 0.18, "Vzz_axis": "along b", "isotope": "105Pd", "quadrupole_coupling_size_MHz": 153, "highest_NQR_line_MHz": 45.5}, "Pd2": {"Vzz_1e21_V_per_m2": -7.49, "asymmetry": 0.0, "Vzz_axis": "along c", "isotope": "105Pd", "quadrupole_coupling_size_MHz": 120, "highest_NQR_line_MHz": 35.9}, "Pd3": {"Vzz_1e21_V_per_m2": -6.03, "asymmetry": 0.44, "Vzz_axis": "along a", "isotope": "105Pd", "quadrupole_coupling_size_MHz": 96.2, "highest_NQR_line_MHz": 27.9}}}, "structure": {"cell": {"a": 3.951, "b": 11.634, "c": 3.96}, "sites": [["Ta", "2a", 0, 0, 0], ["Pd", "2c", 0.5, 0, 0.5], ["Pd", "4i", 0, 0.3407, 0], ["Pd", "4j", 0, 0.1637, 0.5]], "relaxed_in": "r²SCAN", "starting_structure": "a calculated one from the Alexandria database"}, "ground_state": {"method": "r²SCAN", "program": "our DFT code", "energy_above_hull_meV_per_atom": 0, "magnetic_order": "none"}, "notes_on_the_results": {"notes": ["By Löwdin's projections, Pd1's d orbitals hold 9.25 electrons, and dxy + dx²−y² − (dxz + dyz)/2 − dz² is −0.11, with z along the axis of Vzz; Pd2's d orbitals hold 9.28 electrons, and dxy + dx²−y² − (dxz + dyz)/2 − dz² is −0.07, with z along the axis of Vzz; Pd3's d orbitals hold 9.29 electrons, and dxy + dx²−y² − (dxz + dyz)/2 − dz² is −0.07, with z along the axis of Vzz. These counts move charge from anions to cations, so they compare only between sites with like neighbours, and to about 0.03 electron. A positive imbalance makes Vzz more positive, but uneven p orbitals, which aren't counted, often outweigh it.", "The gradient at Pd1, Pd2 and Pd3 is what is left of large parts that cancel. In our repeats of gradients over 0.3 × 10²¹ V/m² that passed our other checks, our DFT code's and VASP's sizes differed by over a quarter at 3 of 36 sites of Pd and 12 of 55 of Pt.", "At Ta, a coarser mesh of k-points may change the gradient by up to a quarter, or by 0.04 × 10²¹ V/m² where it is small."]}, "run_times": {"this_property": ["Our DFT code, r²SCAN single point with electric field gradients (6 atoms, 4,200 k-points): 14 s on 16 vCPUs (AMD EPYC).", "Our DFT code, r²SCAN single point with electric field gradients (6 atoms, 2,112 k-points): 37 s on 4 vCPUs (AMD EPYC).", "Our DFT code, r²SCAN single point (6 atoms, 972 k-points): 24 s on 4 vCPUs (AMD EPYC).", "Together these used 7.8 vCPU-minutes."]}}